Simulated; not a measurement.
{"formula": "Mg2ZnP2", "space_group": "P3m1", "property": "point defect", "of": {"defect": "Al on Mg's site", "site": ["Mg", "1a", 0, 0, 0]}, "method": {"name": "DD-RSH-CAM supercell at one k-point, with the atoms held where r²SCAN left them after a search in PBEsol, and corrected for its size", "program": "VASP 6.6.1, with our DFT code for the band gap and the permittivities, and pydefect 0.10.1 for the correction", "known_error": "Seventeen donors' levels were 0.19 eV from measured ones on average, but the six deeper than 0.1 eV were 0.4 off and the worst 1.7."}, "notes": ["Charges from +1 to −1 were calculated, in a supercell of 50 atoms whose images lie 9.6 Å apart. There, at one mean-value k-point, away from Γ, VASP relaxed twelve defect structures with PBEsol, and then, with r²SCAN, the best at each charge that the defect held. A relaxation stops, often at its first step in the second functional, once it is predicted to gain under 4 meV more in the first or 8 meV in the second, and that gain is counted. One that runs out of steps may have up to 50 meV left. The size correction (after Kumagai and Oba) uses a static permittivity of 22 to 26 by axis. Of two sites it is on the one that is lowest at a charge of +1, by 1.11 eV in PBEsol. Its other charges were started only there, and on another site its levels may differ.", "Only the nearest neighbours are listed, so longer bonds may be left out.", "A shallow level's depth isn't the hybrid's own, since the model takes its mass and permittivity from the study in r²SCAN.", "The remaining notes are on the crystal's structure and ground state.", "The gap in r²SCAN is typically 20 to 30% too narrow, by our tests."], "caution": "Some of these results are doubtful; see the notes after them.", "values": {"host_band_gap_eV": 1.76, "stable_charges": [1, 0], "transition_levels": [{"charges": "+1/0", "above_valence_band_eV": 1.76, "below_conduction_band_eV": 0.0, "kind": "shallow donor"}]}, "structure": {"cell": {"a": 4.015, "c": 6.551}, "sites": [["Mg", "1a", 0, 0, 0], ["Mg", "1b", "1/3", "2/3", 0.3596], ["Zn", "1c", "2/3", "1/3", 0.7272], ["P", "1a", 0, 0, 0.6099], ["P", "1c", "2/3", "1/3", 0.1335]], "relaxed_in": "r²SCAN", "starting_structure": "a calculated one from the Materials Project"}, "ground_state": {"method": "r²SCAN", "program": "our DFT code", "energy_above_hull_meV_per_atom": 15, "magnetic_order": "none"}, "notes_on_the_results": {"notes": ["VASP then ran DD-RSH-CAM on three of the defect's structures and on the perfect cell, with the atoms held. Those are the states that were stable in r²SCAN or might become so, and the hybrid hasn't tested any other charge. The valence-band top is the perfect cell's highest level, moved by r²SCAN's step from its k-point to the true top, and the gap of 1.8 eV is DD-RSH-CAM's by our DFT code. DD-RSH-CAM's share of exact exchange falls from 100% at short range to 11% at long range, which is the inverse of the crystal's electronic permittivity, and is half way between at 0.4 Å.", "As the Fermi level rises through the gap, the defect's charge goes from +1 to 0. (+1/0) is shallow: no deeper state of its electron was found, and a hydrogen-like model with a calculated band mass of 0.27 free-electron masses binds it by under 0.01 eV. No negative state was found to be stable in the gap (though the crossing (+1/−1) lies only 0.08 eV inside the conduction band).", "Counting from the valence-band top, the study from r²SCAN's energies, in HSE06's gap of 1.7 eV, has (+1/0) shallow, under 0.01 eV from the conduction-band bottom by a hydrogen-like model.", "At a charge of +1, it has 4 P at 2.36 to 2.42 Å and 3 Zn at 2.95 Å, where Mg had 4 P at 2.48 to 2.56 Å and 3 Zn at 2.93 Å.", "In DD-RSH-CAM some of the charge is in a band at a charge of 0, so that state is left out.", "At a charge of −1 the extra electrons spread widely from each of the search's usual starting structures that settled in PBEsol, whose conduction band lies too low. So four distorted starting structures were relaxed again at a k-point where that band lies 0.62 eV higher. The lowest structure that kept those electrons localised was relaxed in r²SCAN at the usual k-point, and kept them there too.", "These further numbers aren't settled. A state at a charge of 0 isn't counted, since some of the charge is in a band. If it is counted, then by DD-RSH-CAM's own states, at +1, 0 and −1, (+1/0) lies 0.17 eV below the conduction-band bottom. The energy of so spread an electron depends on the cell. At its one k-point, the perfect crystal's lowest empty level lies 0.21 eV above the conduction-band bottom, and the electron gains up to 0.21 eV by exchange with itself."]}, "run_times": {"this_property": ["Our DFT code, r²SCAN DFPT permittivity and Born charges with their ground state (5 atoms, 196 k-points, 600-point k-mesh for the density and further k-points of its own for the field's response): 67 s on 4 vCPUs (AMD EPYC).", "Our DFT code, RPA@r²SCAN dielectric matrix at one q-point with its ground state (5 atoms, 9 k-points, 821 empty bands, 150 eV screening cutoff): 16 s on 4 vCPUs (AMD EPYC).", "Our DFT code, DD-RSH-CAM single point (5 atoms, 196 k-points): 22 s on 16 vCPUs (AMD EPYC).", "Our DFT code, DD-RSH-CAM's screened stand-in single point with band energies (5 atoms, 196 k-points, bands at 3 k-points): 36 s on 16 vCPUs (AMD EPYC).", "Our DFT code, r²SCAN single point (5 atoms, 144 k-points): 5 s on 4 vCPUs (AMD EPYC).", "Our DFT code, HSE06 single point with band energies (5 atoms, 196 k-points, bands at 3 k-points): 33 s on 16 vCPUs (AMD EPYC).", "Our DFT code, r²SCAN single point with band energies (5 atoms, 243 k-points, bands at 4 k-points): 6 s on 4 vCPUs (AMD EPYC).", "Our DFT code, r²SCAN DFPT Γ-point phonons, permittivity and Born charges with their ground state (5 atoms, 196 k-points, 600-point k-mesh for the density and further k-points of its own for the field's response): 52 s on 4 vCPUs (AMD EPYC 9R45).", "pydefect, finite-size charge corrections, 14 runs: 2 to 3 s each on 4 vCPUs (AMD EPYC), summing to 36 s.", "Its runs, timed or not, include those on the perfect crystal, and the semilocal search for the defect's structures."]}}